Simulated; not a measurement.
{"formula": "YCu4Ge2", "space_group": "P4_2/mnm", "property": "relaxed structure and formation energy", "method": {"name": "r²SCAN", "program": "dft", "known_error": "On alloys and other crystals with few anions or none in our tests, it missed measured formation enthalpies by 0.05 eV per atom and volumes by 1.5% on average. Its competing phases and elements may have used any of our builds. Put on one zero, their energies agreed within 0.13 meV per atom in nine of ten, but about one magnetic run in fifty ended in another state."}, "notes": ["A learned potential took the relaxation's first steps, and DFT finished it. No distortion of lower symmetry was looked for, except any that an order of spins or orbitals brings, so the crystal may be unstable against one.", "The hull is built from a list of measured and predicted phases of these elements, in the same method. Most of those were relaxed by a learned potential and then loosely by DFT, which in a few left the potential's cell as it was.", "In our tests the cohesive energies of 22 transition metals missed by 0.4 eV per atom on average, and a compound carries its elements' errors in proportion.", "The states at the Fermi level are averaged over about 0.1 eV.", "The formation energy is relative to hcp Y (ferromagnetic in r²SCAN, unlike the real metal; the moments lower that metal by about 40 meV per Y atom), fcc Cu and diamond Ge.", "Our list of phases has no other structure of this formula, so none was compared."], "structure": {"cell": {"a": 7.351, "c": 3.908}, "sites": [["Y", "2a", 0, 0, 0], ["Cu", "8i", 0.1512, 0.5901, 0], ["Ge", "4f", 0.284, 0.284, 0]], "relaxed_in": "r²SCAN", "before_relaxation": {"source": "a calculated one from the Alexandria database", "space_group": "P4_2/mnm", "cell": {"a": 7.397, "c": 3.969}, "sites": [["Y", "2a", 0, 0, 0], ["Cu", "8i", 0.153, 0.5904, 0], ["Ge", "4f", 0.2832, 0.2832, 0]]}}, "values": {"formation_energy_eV_per_atom": -0.352, "energy_above_hull_meV_per_atom": 42, "cohesive_energy_eV_per_atom": 4.27, "band_gap_eV": 0.0, "states_at_fermi_level_per_eV_per_atom": 0.39, "unenhanced_sommerfeld_coefficient_mJ_per_K2_per_mol_of_atoms": 0.92, "density_g_per_cm3": 7.68, "volume_Å3_per_atom": 15.08, "magnetic_order": "none", "dimensions_of_bonding": 3, "is_polar": false, "nearest_neighbours_Å": {"Cu–Ge": 2.45, "Y–Ge": 2.95}, "neighbours": {"Y": "6 Ge (2 at 2.95 and 4 at 2.98 Å) and 12 Cu (4 at 3.21 and 8 at 3.29 Å)", "Cu": "3 Ge (1 at 2.45 and 2 at 2.47 Å), 6 Cu (1 at 2.59, 4 at 2.68 and 1 at 2.69 Å) and 3 Y (1 at 3.21 and 2 at 3.29 Å)", "Ge": "6 Cu (2 at 2.45 and 4 at 2.47 Å) and 3 Y (1 at 2.95 and 2 at 2.98 Å)"}, "shortest_distances_of_other_pairs_Å": {"Y–Y": 3.91, "Ge–Ge": 3.91}, "lowest_mixture_of_other_formulas": [{"formula": "YCu2Ge2", "space_group": "I4/mmm", "share_of_atoms": 0.714, "formation_energy_eV_per_atom": -0.552, "structure_is_from": "the Materials Project"}, {"formula": "Cu", "share_of_atoms": 0.286}], "energy_above_that_mixture_meV_per_atom": 42}, "notes_on_the_results": {"notes": ["The relaxed crystal is itself among the listed phases, one from Alexandria.", "No lower state came from starting with parallel spins."]}, "run_times": {"relaxation_and_ground_state": ["The learned potential PET-MAD, first guess at the structure, which DFT may not use (14 atoms): 12 s on 4 vCPUs (AMD EPYC).", "r²SCAN single point, 5 runs (14 atoms): from 12 s (160 k-points, light settings) to 21 s (160 k-points, spin-polarised, light settings) on 4 vCPUs, summing to 84 s.", "r²SCAN relaxation, 2 runs (14 atoms): 11 s (180 k-points, 7 steps) and 12 s (400 k-points, 4 steps) on 16 vCPUs (AMD EPYC).", "r²SCAN single point with band energies (14 atoms, 216 k-points, bands at 128 k-points): 12 s on 16 vCPUs (AMD EPYC).", "Together these used 16 vCPU-minutes."]}}